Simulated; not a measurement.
{"title": "HCl(g) → Cl* + H*, at an adatom and the nearest rest atom (bare Ga and bare N) on GaN(000-1)-2×2 with Ga adatoms", "sort": "dissociative adsorption", "process": "epitaxy on GaN from the vapour, or its doping, pretreatment or contamination", "equation": "HCl(g) → Cl* + H*", "surface": "GaN(000-1)-2×2 with Ga adatoms: the face that ends in N, with one adatom over a hollow and one rest atom in each 2×2 unit. It is clean. The site is an adatom and the nearest rest atom (Ga and N), which are bare. In the equation, * marks a group on the surface.", "molecules": ["hydrogen chloride"], "series": [{"series": "dissociative adsorption, as the reaction changes (crystal: GaN; face: (000-1)-2×2 with metal adatoms; cover of the other sites: none; at an adatom and the nearest rest atom (bare Ga and bare N))", "what_changes": "the reaction", "here": "HCl(g) → Cl* + H*"}, {"series": "dissociative adsorption, as the face changes (reaction: HCl(g) → Cl* + H*; crystal: GaN; cover of the other sites: none)", "what_changes": "the face", "here": "(000-1)-2×2 with metal adatoms, at an adatom and the nearest rest atom (bare Ga and bare N)"}, {"series": "dissociative adsorption, as the crystal changes (reaction: HCl(g) → Cl* + H*; face: (000-1)-2×2 with metal adatoms; cover of the other sites: none; site: an adatom and the nearest rest atom)", "what_changes": "the crystal", "here": "GaN, at an adatom and the nearest rest atom (bare Ga and bare N)"}], "method": {"slab": "The slab has 8 atomic layers, and was built at the bulk's r²SCAN+rVV10 lattice constants. Its lowest two layers are held, as is the underside's ending of H on three dangling bonds in four and NH₃ on the fourth. The top's reconstruction and cover were chosen, and weren't tested against others. For this record DFT relaxed all but the 45 held atoms of the slab's 120 (Ga₅₁N₅₁H₁₈), in a periodic cell of 11.01 by 11.01 Å at 120° (1.05 nm²) that is 27.5 Å high.", "dft": "Plane-wave PAW DFT in our DFT code, with a cutoff of 510 eV (around which the plane waves fade out), a 2×2 mesh of k-points shifted from Γ by 0.5 and 0.5 of a step, Gaussian smearing of 0.02 eV and a dipole correction. Each gas is one molecule in a box, at the same cutoff. Structures were converged on r²SCAN+rVV10's own forces, to 0.03 eV/Å unless a doubt says otherwise, by our optimiser, in which a learned potential only chooses the next point. Each energy is then a single point with a search for lower electronic states, magnetic ones included. The values in HSE06-D3(BJ), rev-vdW-DF2 and RPBE are such single points on r²SCAN+rVV10's structures, and not those methods' own minima or saddles. RPBE has no dispersion term, so can put a state that dispersion binds, as it does a large adsorbed molecule, far too high.", "search": "Paths were searched with the potential PET-MAD (PET-MAD-S 1.6, learned from r²SCAN without spin), with D3(BJ) added. From 2 choices of reacting atoms it relaxed 80 poses with the bonds half made, tried to climb from 4 of them to saddles, and drove the bonds from 10 other starts, and found 5 paths, repeats included. The choices were of these sorts: Cl goes to the Ga adatom and H to the N rest atom; Cl goes to the N rest atom and H to the Ga adatom. One of the lowest paths was then tried in DFT. A lower path, or another reaction altogether, may exist. Any barrier between the gas and the path's start wasn't searched for in DFT.", "zero_point_terms": "They are harmonic, from the vibrations of 10 atoms at and around the reacting bonds, with all the others held. Each is for r²SCAN+rVV10's own states, and needn't suit a method whose value is between others."}, "known_errors": ["This sort of step missed our check against measurements. Against 3 measured activation energies of hydrides' and HCl's sticking on Si(001) and Ge(001), with zero-point terms added and the lowest of our mechanisms for each, r²SCAN+rVV10 was off by 0.33 eV on average (98% of their mean size), and too low in each. On the same structures the error was 0.26 eV (77%) in HSE06-D3(BJ), 0.21 eV (62%) in rev-vdW-DF2, 0.19 eV (57%) in RPBE. An apparent activation energy of sticking is only a rough measure of the saddle's energy from the gas.", "In 94 random steps of this kind, a second search with two to four times the tries found a path more than 0.1 eV lower, or one with no barrier, in 6, where barriers averaged 1.0 eV. Six slower ones hadn't ended, and neither search can find a mechanism that wasn't among its routes.", "On our structures, mostly of non-metals, VASP's single points repeated 133 of r²SCAN+rVV10's barriers to 0.008 eV on average (1% of their mean size), and 159 reaction energies to 0.012 eV (1%). A finer k-mesh moved such values by under 0.01 eV on average (under 1%), and by 0.17 eV at most.", "Energies are electronic ones, extrapolated to no smearing, with no zero-point, thermal or entropy terms and no spin–orbit coupling. They hold for this slab and coverage, and the slab's size wasn't varied for this case."], "reacting_bonds": {"site_and_mechanism": "Cl goes to the Ga adatom and H to the N rest atom", "bonds_to_form": ["Cl121–Ga119", "H122–N4"], "bonds_to_break": ["Cl121–H122"]}, "outcome": "No barrier was found along this path. DFT followed it downhill to the reacted state. It starts 0.27 eV below the reactants apart, with the gas's nearest atom 3.1 Å from one of the surface's.", "values": [{"quantity": "barrier from the path's start to its end", "definition": "No saddle was found, in r²SCAN+rVV10. The other methods didn't test that.", "eV": {"r²SCAN+rVV10": 0.0}}, {"quantity": "reaction energy", "definition": "The energy of the path's end less that of the reactants apart. It's negative where the step releases energy. The product is the minimum in which this path ends, and may not be the lowest.", "eV": {"r²SCAN+rVV10": -3.92, "HSE06-D3(BJ)": -4.13, "rev-vdW-DF2": -3.6, "RPBE": -3.42}, "agreement": "The slab's 3 methods with dispersion agree on the sign, and span 0.53 eV, or 14% of r²SCAN+rVV10's value. RPBE, without dispersion, has the same sign as r²SCAN+rVV10.", "zero_point_term_to_add_eV": {"r²SCAN+rVV10": 0.18}}], "states": {"about": "All of these are r²SCAN+rVV10's, unless a key names another method. An atom's number is its place in the cell, and a bonded neighbour is any atom within about 1.3 times the sum of the covalent radii, which at a saddle can be a mere contact. Energies count from the surface before the step, with any arriving gas far away. Stiff vibrations are the harmonic ones above 1300 cm⁻¹, of the atoms around the reacting bonds alone. A slab's gap and edges are those of the whole thin slab at its k-points, surface states and underside included, so they aren't the material's own. Those points omit Γ, so they can overstate even the slab's gap, and serve only to compare states. Where a molecule has no bound empty level, its LUMO is a state of its box. The dipole is the whole cell's, and is positive where its positive end is on top.", "in_order": [{"state": "the surface before the step", "is": "a minimum", "bonded_neighbours_Å": {"N4": "Ga16 1.85, Ga13 1.85, Ga18 1.85", "Ga119": "N5 1.95, N8 1.95, N10 1.95"}, "bader_charges_e": {"N4": -1.61, "Ga119": 1.39}, "gap_eV": {"r²SCAN+rVV10": 1.23, "HSE06-D3(BJ)": 1.93}, "band_edges_from_the_vacuum_eV": {"r²SCAN+rVV10": {"highest_filled": -5.01, "lowest_empty": -3.78}, "HSE06-D3(BJ)": {"highest_filled": -5.23, "lowest_empty": -3.3}}, "dipole_e_Å": -0.21}, {"state": "the arriving gas", "is": "a molecule of HCl", "lengths_Å": {"Cl121–H122": 1.28}, "stiff_vibrations_per_cm": [2974], "bonded_neighbours_Å": {"Cl121": "H122 1.28", "H122": "Cl121 1.28"}, "bader_charges_e": {"Cl121": -0.29, "H122": 0.29}, "homo_lumo_gap_eV": {"r²SCAN+rVV10": 7.77, "HSE06-D3(BJ)": 8.29}}, {"state": "the path's start", "is": "no minimum, but the point from which DFT's free relaxation began, as the potential's search placed it", "energy_eV": -0.27, "lengths_Å": {"Cl121–Ga119": 4.01, "H122–N4": 3.12, "Cl121–H122": 1.29}}, {"state": "the path's end", "is": "a minimum", "energy_eV": -3.92, "lengths_Å": {"Cl121–Ga119": 2.13, "H122–N4": 1.02, "Cl121–H122": 4.32}, "stiff_vibrations_per_cm": [3470], "bonded_neighbours_Å": {"N4": "H122 1.02, Ga13 1.92, Ga16 1.92, Ga18 1.94", "Ga119": "N10 2.02, N5 2.05, N8 2.05, Cl121 2.13", "Cl121": "Ga119 2.13", "H122": "N4 1.02"}, "bader_charges_e": {"N4": -1.49, "Ga119": 1.65, "Cl121": -0.6, "H122": 0.38, "sum over the atoms from the gas": -0.23}, "gap_eV": {"r²SCAN+rVV10": 1.12, "HSE06-D3(BJ)": 1.87}, "dipole_e_Å": -0.65}]}, "structures": {"about": "Positions in Å of the reacting groups and the atoms that hold them, with the vacuum along +z. The slab is periodic in its plane, so two bonded atoms may be printed a cell apart. The minima and saddles are r²SCAN+rVV10's.", "the path's start": "N4 4.58 1.58 16.68; N5 1.90 3.27 16.73; N8 4.46 4.76 16.73; N10 1.90 6.24 16.73; Ga13 3.73 0.10 15.96; Ga16 6.30 1.58 15.96; Ga18 3.73 3.07 15.96; Ga119 2.75 4.75 17.67; Cl121 3.90 2.56 20.84; H122 4.25 1.97 19.75", "the path's end": "N4 4.58 1.60 16.56; N5 1.91 3.29 16.75; N8 4.45 4.76 16.75; N10 1.90 6.23 16.75; Ga13 3.69 0.03 15.92; Ga16 6.38 1.59 15.92; Ga18 3.66 3.19 15.93; Ga119 2.74 4.79 17.88; Cl121 2.78 4.70 20.01; H122 4.57 1.61 17.58"}, "run_times": ["relaxations with the learned potential PET-MAD and D3(BJ) (120 atoms): 26 s on 8 vCPUs (Intel Xeon).", "search for the step's paths with the learned potential PET-MAD and D3(BJ) (122 atoms): 1,770 s on 16 vCPUs (Intel Xeon).", "r²SCAN+rVV10 relaxation in our DFT code, with the learned potential PET-MAD choosing the steps (120 atoms): 55 s on 16 vCPUs (AMD EPYC).", "r²SCAN+rVV10 single point in our DFT code, with a search for lower electronic states, 3 runs (120 to 122 atoms): 116 to 159 s each on 16 vCPUs (AMD EPYC, Intel Xeon).", "r²SCAN+rVV10 relaxation of a molecule in our DFT code, with the learned potential PET-MAD choosing the steps (2 atoms): 14 s on 8 vCPUs (AMD EPYC).", "r²SCAN+rVV10 single point of a molecule in our DFT code, with a search for lower electronic states (2 atoms): 17 s on 8 vCPUs (AMD EPYC).", "r²SCAN+rVV10 search for saddles and their ends in our DFT code, with the learned potential PET-MAD choosing the steps (122 atoms): 436 s on 16 vCPUs (Intel Xeon).", "rev-vdW-DF2 single point of a molecule in our DFT code, with a search for lower electronic states (2 atoms): 9 s on 8 vCPUs (AMD EPYC).", "RPBE single point of a molecule in our DFT code, with a search for lower electronic states (2 atoms): 5 s on 8 vCPUs (AMD EPYC).", "HSE06-D3(BJ) single point of a molecule in our DFT code, with a search for lower electronic states (2 atoms): 9 s on 8 vCPUs (AMD EPYC).", "rev-vdW-DF2 single point in our DFT code, with a search for lower electronic states, 2 runs (120 to 122 atoms): 91 to 922 s each on 16 vCPUs (AMD EPYC, Intel Xeon).", "RPBE single point in our DFT code, with a search for lower electronic states, 2 runs (120 to 122 atoms): 56 to 128 s each on 16 vCPUs (AMD EPYC).", "HSE06-D3(BJ) single point in our DFT code, with a search for lower electronic states (120 atoms): 28 s on one H200.", "HSE06-D3(BJ) single point in our DFT code, with a search for lower electronic states (122 atoms): 28 s on one H100.", "r²SCAN+rVV10 force constants by finite differences in our DFT code, 2 runs (120 to 122 atoms): 1,001 to 1,573 s each on 16 vCPUs (AMD EPYC 9755, Intel Xeon).", "r²SCAN+rVV10 force constants by finite differences in our DFT code (2 atoms): 20 s on 8 vCPUs (AMD EPYC)."]}